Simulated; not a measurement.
{"formula": "CoCrV4O12", "space_group": "P1", "property": "magnetic ordering temperature, exchange couplings and magnons", "method": {"name": "r²SCAN+U (U = 2.3 eV on Co, 1 eV on Cr and 1 eV on V) fit to collinear orders' energies, with a classical Monte Carlo", "program": "The DFT code and UppASD 6.0.2", "known_error": "On oxides and fluorides with a U it was mostly too low, and came within a quarter of the measured ordering temperature for 7 of 9 in our first test but only 1 of 11 in a second, where it gave 0.1 to 2 times the measured one, and it was far too high for a ferromagnetic iodide."}, "notes": ["These values belong to the calculated collinear order, which may well not be the real one, and another order would have others.", "The couplings are from the energies of collinear orders, with the relaxed crystal held. 27 runs were made, in cells of up to 36 atoms. The k-meshes have 40 to 80 points.", "The Curie–Weiss temperature is much rougher than an ordering temperature, and can have the wrong sign where couplings compete.", "A coupling's neighbours are the number of such pairs that an atom of its first site has, on average.", "With a U the couplings and magnons may still be too strong. Classical spins order too low, which can hide that in the temperature.", "An element's sites are numbered as they come in the structure.", "The remaining notes are on the crystal's structure and ground state.", "In our tests on oxides, the gap in r²SCAN with a U missed measured ones by 0.5 eV on average, and was about as often too wide as too narrow.", "r²SCAN+U can choose the wrong magnetic order, or give one to a crystal that really has none.", "With a U, an order of the d orbitals can distort a crystal far more than it really does."], "caution": "Some of these results are doubtful; see the notes after them.", "values": {"curie_temperature_K": null, "mean_field_temperature_K": 150, "curie_weiss_temperature_K": 45, "model_keeps_the_order": null, "magnon_bandwidth_meV": null, "mean_spins_with_what_they_induce_μB": {"Co": 3.0, "Cr": 3.0, "V3": 1.0}, "chief_couplings": [{"pair": "Co–Cr", "distance_Å": 3.17, "neighbours": 1, "spins": "opposed", "J_meV": -0.39}, {"pair": "Co–Cr", "distance_Å": 3.28, "neighbours": 1, "spins": "opposed", "J_meV": 1.5}, {"pair": "Co–Cr", "distance_Å": 5.62, "neighbours": 1, "spins": "opposed", "J_meV": 0.37}, {"pair": "Co–Cr", "distance_Å": 5.62, "neighbours": 1, "spins": "opposed", "J_meV": -0.21}, {"pair": "Co–V3", "distance_Å": 3.23, "neighbours": 1, "spins": "opposed", "J_meV": -2.7}, {"pair": "Co–V3", "distance_Å": 4.85, "neighbours": 1, "spins": "opposed", "J_meV": 0.41}, {"pair": "Co–V3", "distance_Å": 5.32, "neighbours": 1, "spins": "opposed", "J_meV": 0.17}, {"pair": "Co–V3", "distance_Å": 5.38, "neighbours": 1, "spins": "opposed", "J_meV": -1.7}, {"pair": "Co–V3", "distance_Å": 6.0, "neighbours": 1, "spins": "opposed", "J_meV": -0.9}, {"pair": "Cr–V3", "distance_Å": 3.4, "neighbours": 1, "spins": "parallel", "J_meV": 26.9}, {"pair": "Cr–V3", "distance_Å": 3.5, "neighbours": 1, "spins": "parallel", "J_meV": 9.1}, {"pair": "Cr–V3", "distance_Å": 5.64, "neighbours": 1, "spins": "parallel", "J_meV": 1.1}, {"pair": "V3–V3", "distance_Å": 5.7, "neighbours": 2, "spins": "parallel", "J_meV": 1.6}]}, "structure": {"cell": {"a": 5.704, "b": 6.631, "c": 6.71, "alpha": 83.75, "beta": 75.36, "gamma": 74.58}, "sites": [["Co", "1a", 0, 0, 0], ["Cr", "1a", 0.5114, 0.166, 0.8267], ["V", "1a", 0.0195, 0.8805, 0.5238], ["V", "1a", 0.0247, 0.4751, 0.1045], ["V", "1a", 0.5216, 0.2855, 0.3037], ["V", "1a", 0.5296, 0.6941, 0.7028], ["O", "1a", 0.0081, 0.704, 0.9697], ["O", "1a", 0.0202, 0.9998, 0.2969], ["O", "1a", 0.1473, 0.2652, 0.9423], ["O", "1a", 0.2201, 0.4527, 0.2677], ["O", "1a", 0.3281, 0.7467, 0.5339], ["O", "1a", 0.4297, 0.8833, 0.8766], ["O", "1a", 0.4688, 0.171, 0.544], ["O", "1a", 0.542, 0.4554, 0.81], ["O", "1a", 0.6198, 0.1245, 0.0882], ["O", "1a", 0.7311, 0.4597, 0.2471], ["O", "1a", 0.8293, 0.7022, 0.5592], ["O", "1a", 0.8856, 0.0549, 0.7122]], "relaxed_in": "r²SCAN+U (U = 2.3 eV on Co, 1 eV on Cr and 1 eV on V)", "starting_structure": "a calculated one from the Alexandria database"}, "ground_state": {"method": "r²SCAN+U", "program": "dft", "energy_above_hull_meV_per_atom": 49, "magnetic_order": "ferrimagnetic", "kind_of_order_is_decided_in_this_method": false}, "notes_on_the_results": {"notes": ["They are fitted to E = −Σ J e·e over pairs of unit vectors, so a positive J favours parallel spins. There are 16 couplings, out to 6.0 Å, which take in those of longer bonds. Of the couplings, 3 are too small to tell from none, and taken as none. The fit misses the energies by 0.07 meV per spin, where those energies span 28 meV per spin.", "All of one atom's couplings add up to: Co +3.47, Cr +35.7, V3 +45.0 meV. In such a sum each counts as positive where it favours this order. In the model, parallel spins lie 2.3 meV per spin above this order, with the structure held.", "Cooled in UppASD, the model ends in a spiral or canted state, 0.10 meV per spin below this order. That gain is 0.7% of the cooled state's energy. In that state the Co–V3 pairs at 3.23 Å that are opposed in this order have a mean cosine of −0.62, and the Co–Cr pairs at 3.28 Å that are opposed in this order have a mean cosine of +0.24. The gain is under twice what the fit misses its own energies by, so it doesn't show which state is really lower.", "In a classical Monte Carlo (UppASD) the cooled state orders at 36 K, against 150 K in mean field. Since that state isn't the collinear order that was calculated, only the mean-field figure, which is nearly the same for both, is given as a value. In a ferrimagnet the Curie–Weiss temperature describes only the susceptibility far above the transition, and says little about the transition itself.", "With the same couplings, quantum spins that all had one S would have mean-field and Curie–Weiss temperatures (S + 1)/S times as large as these classical ones. But the model's moments differ in size, and if the real spins do too, no such factor holds.", "The remaining notes are on the crystal's structure and ground state.", "The crystal's relaxation began in space group C2 with 18 atoms in the primitive cell, and didn't keep that symmetry.", "The magnetic order is undecided, since the lowest states are too close to rank with confidence."]}, "run_times": {"this_property": ["r²SCAN+U single point, 27 runs (spin-polarised): from 26 s (18 atoms, 80 k-points) to 93 s (36 atoms, 48 k-points) on 16 vCPUs (AMD EPYC), summing to 30 min.", "UppASD, classical Heisenberg Monte Carlo temperature scan with the model's ground state (3 spins and 13 couplings per cell, supercells of some thousands of spins): 66 s on 16 vCPUs (AMD EPYC).", "Together these used 8.4 vCPU-hours."]}}